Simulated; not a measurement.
{"material": "amorphous SiO₂/largely crystalline HfO₂ with an oxide layer of 75% V and 25% W", "family": "dipole layers between amorphous silica and largely crystalline hafnia", "design": {"dopant": "W", "codopant": "V", "share": 75}, "added_cations_1e14_per_cm2": {"V": 5.44, "W": 1.81}, "method": "Learned potentials made this structure. NEP89 quenched the two films, and PET-MAD relaxed them, and then, with every mass set to 25 u, melted the middle of the stack at 5000 K, held it at 3200 K for 4.5 ps, cooled it to 1400 K in 9 ps and then to 100 K, and relaxed it. r²SCAN at 500 eV (PAW, Γ point, dipole correction) then relaxed it for up to 12 steps, towards 0.12 eV/Å. Atoms tagged 0 stayed where the potentials put them, and those tagged 2 moved as one body. The undoped stacks' and crystalline oxides' values were calculated beforehand in the DFT code, with the same PAW files. A threshold shift is the vacuum step of a blank, which is the same stack with a layer of HfO₂, less this stack's.", "check_against_measurements": "This method missed its check: for six elements, differences between mean shifts were 0.32 V off, where 0.25 was allowed and predicting no change gives 0.44. That supports a large change's direction, and not its size. The other quantities are unchecked. No measured shift was compared for V. No measured shift was compared for W.", "limits": "There is no silicon channel, gate metal or fixed charge, and the layer was put at the interface by hand. The potentials have no explicit long-range electrostatics. PET-MAD's energies favour large dipoles more than r²SCAN's do, so it probably exaggerates differences between layers. The slab's free faces can set its gap. The melt's height is fixed by an assumed volume for each oxide, which the added thickness mostly repeats.", "note": "This is one small glass. Its step scatters from glass to glass by 0.6 to 1.2 V, depending on the layer, so only the mean of many is a prediction. A state's shares are as the DFT code divides it among the atoms, and another division would give other shares.", "zero_of_the_shifts": "The blank only adds HfO₂ to HfO₂, which should shift nothing, yet its vacuum step lies 0.26 ± 0.05 V from that of the stack with no layer, for an unknown cause. So the zero of these shifts is unsure by about that much, and those from the blank were mostly more negative than the measured ones. This layer's mean shift is negative from the blank and positive from the stack with no layer, so the calculation doesn't show which way it moves a threshold.", "threshold_shift_of_all_cells_V": {"mean": -0.19, "standard_error": 0.072, "cells": 119, "mean_from_the_stack_with_no_layer": 0.081}, "r2SCAN": {"vacuum_step_hafnia_less_silica_eV": -2.189, "slab_gap_eV": 2.219, "highest_filled_state_shares": {"Si": 0.0, "O": 0.95, "Hf": 0.04, "V": 0.01, "W": 0.0}, "lowest_empty_state_shares": {"Si": 0.0, "O": 0.26, "Hf": 0.02, "V": 0.69, "W": 0.02}, "threshold_shift_V": 0.716, "largest_force_left_eV_per_angstrom": 0.113, "dopants": {"V": {"effective_coordination_number": 3.67, "oxygen_bond_angstrom": 1.725, "share_of_its_oxygens_on_Si": 0.04, "share_of_its_oxygens_on_Hf": 0.62}, "W": {"effective_coordination_number": 3.94, "oxygen_bond_angstrom": 1.781, "share_of_its_oxygens_on_Si": 0.0, "share_of_its_oxygens_on_Hf": 0.25}}, "Si_O_Si_bridges": 47, "oxygens_on_one_Si": 2, "O_O_bonds": 0}, "structure_from_the_learned_potentials": {"cell_angstrom": [10.5, 10.5, 30.0], "elements": "Si Si O O O O O Si O O Si O O O Si O O O Si O O Si Si O O O O Si O O O O Si O Si O Si O Si O O O O O Si O Si Si Si O O Si Si O O O O O O Si O O O O O Si O Si Si O Si O O O O Hf O Hf Hf Hf O O O O O O Hf Hf Hf O O O Hf Hf Hf O O O O O Hf O O O O Hf Hf O O Hf O Hf O O O Hf Hf O O O Hf Hf O O Hf O Hf Hf O Hf O Hf O O O O O O O O O O O O V O O V V O O O O O O O W W V O O O O O O O O O V V O O O", "tags": "00011101010000001100100100011011000111101101111110000000010110110001011022212212211211211212211211212222111122221212121212111122212211111111222211111111111111111111111111111", "positions_angstrom": [[7.484, 8.54, 6.105], [7.099, 0.85, 6.094], [1.597, 6.34, 5.763], [5.267, 0.45, 11.84], [5.314, 4.31, 12.021], [8.442, 9.047, 11.406], [4.735, 9.194, 8.772], [2.03, 8.948, 11.584], [6.748, 2.186, 5.227], [9.865, 0.886, 11.107], [2.865, 2.581, 6.23], [6.34, 3.605, 7.338], [8.898, 7.745, 6.152], [1.711, 3.65, 5.793], [1.023, 4.974, 6.404], [5.766, 0.5, 6.993], [2.714, 4.959, 12.382], [8.084, 4.489, 11.769], [5.43, 6.338, 5.869], [4.28, 2.982, 5.59], [6.676, 2.459, 10.795], [6.027, 9.98, 8.244], [9.657, 0.68, 7.924], [10.488, 3.278, 11.212], [5.428, 6.012, 7.484], [2.886, 7.628, 7.72], [1.308, 4.886, 8.006], [3.745, 3.832, 11.829], [1.592, 6.192, 10.25], [9.919, 5.189, 6.213], [6.68, 0.207, 9.539], [0.086, 5.618, 12.303], [6.574, 5.019, 8.121], [10.076, 2.051, 8.718], [5.82, 3.424, 5.797], [1.768, 1.716, 10.036], [5.776, 1.153, 10.486], [3.527, 2.344, 12.488], [1.63, 6.07, 11.886], [6.456, 7.503, 5.439], [4.415, 1.419, 9.651], [9.718, 5.221, 9.831], [7.07, 8.876, 7.653], [6.132, 7.69, 11.896], [6.642, 4.05, 11.102], [6.469, 4.846, 9.704], [9.657, 4.654, 11.346], [3.931, 0.761, 12.742], [9.652, 9.843, 10.665], [3.097, 2.569, 7.83], [2.08, 8.963, 5.634], [1.762, 10.338, 6.464], [2.645, 7.499, 6.115], [8.332, 1.097, 7.114], [2.472, 10.2, 7.908], [7.482, 9.965, 5.293], [10.321, 6.966, 8.163], [2.724, 8.743, 10.153], [4.007, 6.961, 5.426], [0.536, 5.832, 9.091], [2.728, 10.207, 12.345], [2.395, 1.121, 5.709], [9.527, 9.965, 9.032], [3.44, 3.726, 10.227], [0.201, 0.15, 6.793], [9.241, 6.435, 7.042], [7.943, 5.784, 7.733], [0.178, 2.001, 10.259], [3.154, 8.936, 8.642], [0.465, 9.1, 11.224], [3.128, 2.359, 9.411], [5.884, 4.93, 5.141], [5.533, 4.265, 22.842], [5.535, 7.766, 22.836], [8.061, 0.772, 23.037], [0.591, 4.264, 20.584], [8.058, 7.77, 23.034], [4.277, 0.765, 24.42], [0.804, 9.531, 18.101], [9.526, 4.268, 24.432], [2.807, 7.762, 23.027], [4.968, 3.58, 17.043], [0.695, 7.732, 19.342], [0.286, 0.778, 22.838], [7.877, 6.873, 13.858], [1.38, 6.164, 21.196], [4.278, 4.263, 24.425], [7.698, 1.91, 17.828], [10.035, 7.471, 20.896], [5.566, 2.517, 24.8], [6.972, 1.03, 16.227], [0.282, 4.266, 22.849], [9.527, 7.768, 24.421], [5.819, 10.198, 15.339], [7.766, 4.246, 20.32], [3.127, 2.511, 24.854], [9.482, 9.528, 20.85], [0.814, 5.058, 18.692], [0.318, 9.52, 24.783], [9.422, 5.506, 20.67], [1.695, 9.516, 23.316], [0.284, 7.764, 22.838], [2.811, 0.768, 23.029], [3.128, 9.513, 24.841], [2.58, 2.322, 16.215], [10.034, 0.99, 20.815], [5.916, 0.983, 20.547], [8.123, 0.764, 19.619], [8.377, 6.023, 24.853], [9.53, 0.769, 24.423], [5.537, 0.776, 22.84], [1.691, 2.516, 23.328], [2.088, 7.537, 12.423], [5.566, 9.516, 24.787], [1.836, 9.722, 21.3], [6.943, 6.018, 23.325], [2.705, 0.879, 20.622], [8.058, 4.269, 23.046], [5.397, 4.237, 19.6], [3.128, 6.018, 24.851], [5.958, 7.554, 20.668], [6.945, 9.52, 23.324], [4.21, 2.34, 21.168], [5.828, 1.72, 18.701], [4.459, 9.162, 18.074], [6.963, 2.617, 21.245], [4.275, 7.763, 24.415], [1.69, 6.013, 23.328], [8.379, 9.519, 24.852], [2.569, 6.702, 19.505], [0.317, 6.02, 24.799], [6.942, 2.519, 23.33], [6.625, 9.532, 21.2], [9.485, 2.953, 20.428], [6.504, 9.228, 18.716], [2.555, 8.54, 18.007], [4.23, 5.981, 21.155], [0.6, 3.837, 16.164], [6.885, 5.872, 21.278], [7.73, 8.278, 16.21], [8.379, 2.518, 24.859], [5.566, 6.017, 24.792], [0.318, 2.515, 24.802], [2.807, 4.264, 23.043], [8.103, 9.337, 19.367], [4.268, 10.456, 19.834], [7.69, 3.854, 18.384], [4.251, 4.24, 20.888], [5.394, 5.269, 17.905], [6.868, 9.435, 13.77], [1.36, 6.384, 16.417], [5.138, 8.632, 16.32], [1.072, 0.163, 16.558], [2.943, 2.087, 18.835], [4.208, 7.891, 19.724], [9.166, 5.883, 16.414], [7.735, 6.666, 15.663], [3.896, 2.145, 17.368], [7.383, 8.282, 12.638], [9.243, 9.308, 18.113], [10.467, 1.697, 14.697], [8.121, 7.7, 20.021], [3.832, 5.829, 17.998], [6.27, 5.772, 16.268], [2.746, 4.366, 20.096], [9.649, 1.884, 17.252], [1.333, 2.372, 21.231], [4.36, 0.424, 16.963], [0.368, 5.27, 16.975], [0.518, 1.851, 16.158], [4.407, 0.528, 14.25], [0.861, 0.565, 19.383], [6.199, 6.43, 18.794]]}, "structure_after_r2SCAN": {"cell_angstrom": [10.5, 10.5, 30.0], "elements": "Si Si O O O O O Si O O Si O O O Si O O O Si O O Si Si O O O O Si O O O O Si O Si O Si O Si O O O O O Si O Si Si Si O O Si Si O O O O O O Si O O O O O Si O Si Si O Si O O O O Hf O Hf Hf Hf O O O O O O Hf Hf Hf O O O Hf Hf Hf O O O O O Hf O O O O Hf Hf O O Hf O Hf O O O Hf Hf O O O Hf Hf O O Hf O Hf Hf O Hf O Hf O O O O O O O O O O O O V O O V V O O O O O O O W W V O O O O O O O O O V V O O O", "tags": "00011101010000001100100100011011000111101101111110000000010110110001011022212212211211211212211211212222111122221212121212111122212211111111222211111111111111111111111111111", "positions_angstrom": [[7.484, 8.54, 6.105], [7.099, 0.85, 6.094], [1.597, 6.34, 5.763], [5.205, 0.458, 11.814], [5.307, 4.334, 12.01], [8.386, 9.131, 11.385], [4.735, 9.194, 8.772], [1.991, 8.963, 11.568], [6.748, 2.186, 5.227], [9.895, 0.895, 11.109], [2.865, 2.581, 6.23], [6.34, 3.605, 7.338], [8.898, 7.745, 6.152], [1.711, 3.65, 5.793], [1.023, 4.974, 6.404], [5.766, 0.5, 6.993], [2.711, 4.997, 12.376], [8.081, 4.498, 11.774], [5.43, 6.338, 5.869], [4.28, 2.982, 5.59], [6.68, 2.454, 10.837], [6.027, 9.98, 8.244], [9.657, 0.68, 7.924], [10.484, 3.291, 11.203], [5.428, 6.012, 7.484], [2.886, 7.628, 7.72], [1.308, 4.886, 8.006], [3.735, 3.88, 11.796], [1.578, 6.211, 10.249], [9.919, 5.189, 6.213], [6.67, 0.22, 9.539], [0.08, 5.631, 12.303], [6.574, 5.019, 8.121], [10.076, 2.051, 8.718], [5.82, 3.424, 5.797], [1.779, 1.748, 10.037], [5.765, 1.169, 10.481], [3.485, 2.388, 12.424], [1.615, 6.096, 11.881], [6.456, 7.503, 5.439], [4.423, 1.472, 9.643], [9.714, 5.228, 9.832], [7.07, 8.876, 7.653], [5.957, 7.966, 11.888], [6.643, 4.051, 11.106], [6.476, 4.832, 9.703], [9.654, 4.665, 11.345], [3.862, 0.806, 12.684], [9.638, 9.868, 10.654], [3.097, 2.569, 7.83], [2.08, 8.963, 5.634], [1.762, 10.338, 6.464], [2.645, 7.499, 6.115], [8.332, 1.097, 7.114], [2.472, 10.2, 7.908], [7.482, 9.965, 5.293], [10.321, 6.966, 8.163], [2.704, 8.763, 10.151], [4.007, 6.961, 5.426], [0.533, 5.832, 9.087], [2.654, 10.25, 12.32], [2.395, 1.121, 5.709], [9.511, 9.971, 9.028], [3.434, 3.782, 10.197], [0.201, 0.15, 6.793], [9.241, 6.435, 7.042], [7.943, 5.784, 7.733], [0.189, 2.015, 10.252], [3.154, 8.936, 8.642], [0.422, 9.073, 11.205], [3.131, 2.398, 9.406], [5.884, 4.93, 5.141], [5.335, 4.69, 22.734], [5.338, 8.19, 22.728], [7.863, 1.196, 22.929], [0.402, 4.676, 20.475], [7.86, 8.194, 22.926], [4.079, 1.19, 24.312], [0.617, 9.926, 17.987], [9.328, 4.692, 24.324], [2.609, 8.187, 22.919], [4.778, 3.968, 16.932], [0.501, 8.131, 19.218], [0.088, 1.203, 22.73], [7.736, 7.103, 13.794], [1.195, 6.586, 21.086], [4.08, 4.688, 24.317], [7.535, 2.32, 17.716], [9.856, 7.888, 20.78], [5.369, 2.942, 24.692], [6.853, 1.38, 16.144], [0.084, 4.69, 22.741], [9.329, 8.193, 24.312], [5.764, 10.448, 15.305], [7.58, 4.669, 20.217], [2.929, 2.936, 24.746], [9.296, 9.941, 20.746], [0.665, 5.485, 18.582], [0.12, 9.944, 24.675], [9.245, 5.924, 20.542], [1.497, 9.94, 23.207], [0.086, 8.189, 22.73], [2.613, 1.193, 22.921], [2.93, 9.938, 24.733], [2.475, 2.586, 16.031], [9.867, 1.396, 20.695], [5.725, 1.401, 20.435], [7.963, 1.181, 19.509], [8.179, 6.448, 24.745], [9.332, 1.194, 24.315], [5.339, 1.2, 22.732], [1.493, 2.94, 23.22], [2.065, 7.565, 12.422], [5.368, 9.941, 24.679], [1.604, 10.172, 21.184], [6.745, 6.442, 23.217], [2.526, 1.301, 20.488], [7.86, 4.693, 22.938], [5.203, 4.643, 19.529], [2.93, 6.443, 24.743], [5.799, 7.986, 20.554], [6.747, 9.944, 23.216], [4.022, 2.74, 21.051], [5.672, 2.111, 18.593], [4.278, 9.522, 17.982], [6.777, 3.038, 21.14], [4.077, 8.187, 24.307], [1.492, 6.437, 23.22], [8.181, 9.943, 24.744], [2.376, 7.078, 19.383], [0.119, 6.445, 24.691], [6.745, 2.944, 23.222], [6.463, 9.954, 21.098], [9.3, 3.373, 20.305], [6.329, 9.621, 18.647], [2.371, 8.957, 17.904], [4.035, 6.372, 21.096], [0.604, 4.18, 16.068], [6.698, 6.301, 21.172], [7.636, 8.54, 16.15], [8.181, 2.942, 24.751], [5.368, 6.441, 24.684], [0.121, 2.94, 24.694], [2.609, 4.689, 22.934], [7.931, 9.763, 19.273], [4.089, 10.842, 19.76], [7.454, 4.278, 18.282], [4.062, 4.661, 20.815], [5.251, 5.644, 17.823], [6.828, 9.683, 13.751], [1.26, 6.76, 16.295], [5.024, 8.914, 16.295], [0.853, 0.533, 16.421], [2.789, 2.477, 18.679], [4.031, 8.258, 19.633], [9.07, 6.128, 16.319], [7.628, 6.929, 15.598], [3.763, 2.491, 17.221], [7.248, 8.505, 12.601], [9.05, 9.751, 18.006], [10.294, 2.114, 14.565], [7.955, 8.117, 19.91], [3.683, 6.208, 17.92], [6.134, 6.086, 16.183], [2.555, 4.774, 20.0], [9.49, 2.341, 17.12], [1.143, 2.786, 21.118], [4.281, 0.762, 16.882], [0.297, 5.62, 16.846], [0.361, 2.23, 16.022], [4.308, 0.638, 14.21], [0.676, 0.983, 19.239], [6.048, 6.831, 18.687]]}, "run_times": ["melt and quench of 2 cells with the learned potential PET-MAD, 64 runs (173 atoms): 3,516 to 6,441 s each on 4 vCPUs (AMD EPYC).", "r²SCAN relaxation, 128 runs (173 atoms): 107 to 1,546 s each on 16 vCPUs (AMD EPYC, Intel Xeon).", "HSE06 single point, 4 runs (173 atoms): 647 to 3,188 s each on 16 vCPUs (AMD EPYC, Intel Xeon)."]}